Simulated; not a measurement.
{"material": "amorphous B₆₀C₁₇N₁₅H₈ at 2.468 g/cm³", "family": "covalent amorphous films", "design": {"base": "B", "second": "H", "second_percent": 8, "third": "N", "third_percent": 15, "fourth": "C", "fourth_percent": 17, "packing": 87}, "nominal_atomic_percent": {"B": 60.0, "C": 17.0, "H": 8.0, "N": 15.0}, "method": "One cell of this glass, which learned potentials quenched from the melt and DFT then relaxed. One cell's values scatter about the glass's. Springs hindered gas molecules from forming while it was hot, and where there is Si they also hinder any O from bonding to C or H. The density is an input. So fast a quench leaves far more dangling bonds than a real film has, and the composition may really crystallise or unmix. VASP then calculated the cells in r²SCAN+rVV10 at one k-point, without spin. A cell counts as relaxed if no force is over 0.15 eV/Å. A learned potential proposes how the ions follow a strain or a field, and directions in which it slides are pinned. That can leave one cell's modulus a fifth too high. The moduli are Voigt's averages, an upper bound. Neighbours are counted within 0.4 Å of the sum of their covalent radii but not across four-membered rings, and their means are over the atoms other than hydrogen. The mean bond length averages each kind of bond's median, and leaves out bonds to hydrogen. The formation energy is from the elements' crystals and molecules, whose runs had their own cutoff and k-meshes, with no correction. The electrons' responses are plain r²SCAN's. The spectrum is of independent electrons on a finer mesh, with the empty bands raised by HSE06's shift. The index is at 633 nm, from ε∞ in a finite field, with that spectrum's dispersion. A defect's absorption can pull a cell's index below √ε∞.", "check_against_measurements": {"summary": "Against measurements on deposited films, at their measured densities, this method's mean error, and its root-mean-square error in a change, were: Young's modulus 15% high and 31% (9 cases, and 4 with no value); index 31% high and 76% (10 cases, and 7 with no value); dielectric constant κ 4% low and 23% (13 cases, and 1 with no value). Over amorphous materials of all sorts, they were 1% high and 2% for 50 bond lengths, and 1% high and 13% for 53 coordination numbers. The index did no better than predicting no change. No formation energy or thermal conductivity was compared.", "properties": {"Young's modulus": {"bar": "missed, with an error in a change of 31%, against a bar of 22% and 143% for predicting no change", "least_change_taken_as_resolved": "37%"}, "dielectric constant κ": {"bar": "missed, with an error in a change of 23%, against a bar of 15% and 40% for predicting no change", "least_change_taken_as_resolved": "27%"}, "mean bond length": {"bar": "missed, with an error in a change of 2.7% among films, against a bar of 2% and 22% for predicting no change", "least_change_taken_as_resolved": "4%"}, "mean coordination number": {"bar": "missed, with an error in a change of 13% (15% among films), against a bar of 10% and 69% for predicting no change", "least_change_taken_as_resolved": "17%"}}, "failed": {"refractive index": "an error in a change of 76%, against a bar of 3.5% and 18% for predicting no change"}}, "atoms_in_the_cell": {"B": 64, "C": 18, "H": 8, "N": 16}, "density_g_per_cm3": 2.468, "youngs_modulus_gpa": 354.485, "mean_coordination": 4.398, "mean_bond_length_angstrom": 1.655, "formation_energy_ev_per_atom": -0.122, "pressure_gpa": -1.116, "bulk_modulus_gpa": 203.349, "shear_modulus_gpa": 146.547, "hse06_gap_between_levels_at_gamma_ev": 0.415, "failures": ["It gave no response to a field. The electrons didn't reach self-consistency."], "structure_from_the_learned_potential": {"cubic_cell_side_angstrom": 9.154, "positions_angstrom": {"B": [[3.705, 1.943, 3.461], [5.929, 0.614, 6.915], [7.342, 7.407, 1.24], [8.617, 3.731, 0.42], [1.486, 6.126, 2.192], [1.599, 5.196, 6.118], [8.868, 5.734, 8.223], [6.04, 7.724, 3.792], [2.7, 0.126, 8.584], [2.823, 2.576, 7.906], [7.793, 1.09, 1.33], [7.564, 8.081, 4.62], [6.235, 7.352, 5.568], [1.142, 7.897, 3.956], [5.776, 7.439, 8.263], [6.467, 0.47, 0.378], [8.28, 7.119, 8.956], [8.686, 2.57, 1.692], [6.076, 5.076, 6.974], [2.746, 6.884, 0.02], [8.207, 0.324, 5.217], [0.443, 4.465, 7.269], [3.829, 7.775, 6.856], [2.005, 3.506, 2.578], [0.215, 5.534, 4.594], [8.453, 0.194, 0.182], [8.626, 6.951, 3.951], [7.221, 5.561, 8.892], [0.842, 2.324, 2.739], [0.216, 3.86, 2.664], [3.659, 8.879, 4.066], [8.689, 0.304, 6.881], [5.086, 1.892, 4.372], [6.302, 3.568, 1.273], [8.535, 8.743, 1.944], [7.129, 4.804, 3.661], [4.543, 4.092, 3.054], [4.758, 5.222, 0.38], [7.552, 7.718, 2.906], [4.751, 3.007, 6.522], [1.402, 1.811, 0.747], [5.676, 6.057, 4.215], [1.662, 8.504, 1.498], [8.584, 2.114, 7.56], [1.553, 7.115, 6.418], [3.572, 0.825, 6.312], [3.181, 5.11, 7.445], [1.411, 0.922, 3.253], [0.43, 7.236, 7.752], [5.076, 7.6, 1.769], [7.916, 6.45, 5.468], [6.58, 6.278, 2.661], [6.107, 3.513, 3.176], [8.923, 1.939, 0.094], [0.105, 6.022, 6.486], [3.801, 2.768, 1.031], [0.712, 0.386, 5.57], [5.668, 2.848, 8.41], [6.864, 2.202, 2.243], [7.401, 2.844, 6.396], [7.583, 1.862, 4.838], [8.663, 3.154, 5.1], [0.164, 1.611, 4.522], [1.903, 4.424, 0.34]], "C": [[2.983, 6.27, 6.441], [0.905, 6.474, 3.579], [7.384, 1.179, 6.447], [3.344, 3.654, 6.864], [8.638, 4.314, 4.004], [3.222, 8.699, 5.578], [6.001, 8.15, 0.563], [4.832, 8.473, 3.089], [6.469, 2.034, 3.77], [8.637, 8.448, 8.098], [6.455, 5.749, 5.605], [1.69, 8.338, 5.414], [5.556, 8.122, 6.869], [4.421, 5.583, 3.269], [8.94, 3.255, 6.645], [6.102, 3.537, 7.073], [2.446, 3.907, 5.58], [5.021, 6.029, 1.844]], "H": [[5.152, 0.29, 2.715], [4.112, 1.616, 1.095], [3.41, 6.11, 5.453], [3.452, 6.046, 3.459], [0.705, 0.91, 6.84], [4.779, 1.028, 8.715], [3.099, 4.222, 4.771], [1.865, 3.039, 5.299]], "N": [[4.8, 1.616, 5.941], [2.439, 2.938, 0.192], [4.988, 3.617, 0.428], [3.441, 3.17, 2.595], [2.001, 0.433, 0.642], [1.514, 4.697, 1.869], [3.217, 7.972, 8.326], [0.848, 8.803, 2.712], [3.077, 5.42, 8.928], [5.802, 5.877, 8.318], [2.829, 0.866, 3.513], [7.334, 4.361, 0.543], [5.729, 1.307, 8.445], [2.002, 7.126, 1.251], [2.942, 1.189, 7.596], [0.517, 4.549, 8.81]]}}, "structure_relaxed_by_dft": {"cubic_cell_side_angstrom": 9.154, "positions_angstrom": {"B": [[3.745, 1.959, 3.473], [5.936, 0.622, 6.909], [7.434, 7.69, 1.063], [8.624, 3.786, 0.514], [1.448, 6.105, 2.194], [1.688, 5.114, 6.22], [8.828, 5.728, 8.186], [5.992, 7.745, 3.78], [2.696, 0.095, 8.558], [2.842, 2.555, 7.914], [7.804, 1.17, 1.412], [7.522, 8.058, 4.552], [6.204, 7.356, 5.563], [1.151, 7.899, 3.87], [5.749, 7.447, 8.263], [6.466, 0.482, 0.374], [8.356, 7.177, 8.886], [8.646, 2.614, 1.778], [6.065, 5.055, 6.966], [2.755, 6.857, 0.03], [8.216, 0.272, 5.189], [0.527, 4.439, 7.313], [3.793, 7.716, 6.841], [2.024, 3.479, 2.62], [0.276, 5.563, 4.639], [8.341, 0.112, 0.246], [8.311, 6.63, 3.709], [7.192, 5.508, 8.821], [0.821, 2.344, 2.844], [0.159, 3.853, 2.722], [3.646, 8.863, 4.056], [8.763, 0.329, 6.857], [5.11, 1.928, 4.426], [6.286, 3.617, 1.292], [8.495, 8.87, 2.014], [7.112, 5.012, 4.008], [4.526, 4.126, 3.073], [4.753, 5.226, 0.361], [7.459, 7.763, 2.841], [4.782, 2.99, 6.531], [1.429, 1.776, 0.637], [5.55, 6.126, 4.238], [1.654, 8.492, 1.471], [8.621, 2.108, 7.624], [1.563, 7.056, 6.284], [3.576, 0.818, 6.301], [3.188, 5.08, 7.467], [1.492, 0.956, 3.18], [0.332, 7.234, 7.615], [5.063, 7.596, 1.754], [7.863, 6.465, 5.421], [6.537, 6.304, 2.771], [6.128, 3.629, 3.263], [8.96, 1.935, 0.173], [0.071, 5.995, 6.442], [3.818, 2.758, 1.034], [0.74, 0.375, 5.525], [5.702, 2.843, 8.406], [6.891, 2.332, 2.31], [7.427, 2.801, 6.453], [7.619, 1.866, 4.856], [8.707, 3.134, 5.18], [0.201, 1.585, 4.517], [1.924, 4.42, 0.372]], "C": [[3.024, 6.234, 6.414], [0.752, 6.493, 3.521], [7.405, 1.147, 6.446], [3.384, 3.626, 6.887], [8.693, 4.292, 4.121], [3.248, 8.68, 5.564], [5.933, 8.172, 0.541], [4.77, 8.457, 3.054], [6.487, 2.123, 3.836], [8.721, 8.507, 8.08], [6.431, 5.697, 5.576], [1.71, 8.295, 5.315], [5.588, 8.113, 6.864], [4.349, 5.615, 3.271], [9.011, 3.216, 6.691], [6.138, 3.528, 7.067], [2.485, 3.843, 5.591], [5.059, 6.019, 1.856]], "H": [[5.055, 0.295, 2.683], [4.151, 1.612, 1.08], [3.453, 6.042, 5.43], [3.361, 6.066, 3.391], [0.747, 0.986, 6.747], [4.787, 1.043, 8.671], [3.132, 4.147, 4.767], [1.911, 2.955, 5.326]], "N": [[4.825, 1.586, 5.956], [2.463, 2.923, 0.2], [5.0, 3.612, 0.429], [3.473, 3.164, 2.587], [2.031, 0.412, 0.624], [1.557, 4.677, 1.899], [3.162, 7.925, 8.286], [0.859, 8.834, 2.692], [3.116, 5.405, 8.953], [5.773, 5.872, 8.327], [2.876, 0.875, 3.511], [7.313, 4.391, 0.547], [5.742, 1.311, 8.413], [1.972, 7.105, 1.238], [2.95, 1.169, 7.586], [0.522, 4.581, 8.857]]}}, "run_times": ["melt and quenches on learned NEPs in LAMMPS, and an anneal on PET-MAD-S 1.6, 6 runs (106 to 108 atoms): 6,248 to 6,884 s each on 4 vCPUs (AMD EPYC).", "r²SCAN+rVV10 relaxation in VASP, 6 runs (106 to 108 atoms): 292 to 818 s each on 16 vCPUs (AMD EPYC, Intel Xeon).", "r²SCAN response to a field in VASP, 3 runs (106 atoms): 337 to 850 s each on 16 vCPUs (AMD EPYC, Intel Xeon).", "r²SCAN+rVV10 force constants in VASP, 3 runs (106 atoms): 313 to 718 s each on 16 vCPUs (AMD EPYC).", "r²SCAN+rVV10 elastic constants in VASP, 6 runs (106 to 108 atoms): 606 to 955 s each on 16 vCPUs (AMD EPYC).", "HSE06 levels in VASP, 4 runs (106 atoms): 42 to 83 s each on 16 vCPUs (AMD EPYC).", "r²SCAN optical spectrum in VASP, 4 runs (106 atoms): 166 to 230 s each on 16 vCPUs (AMD EPYC, Intel Xeon).", "r²SCAN response to a field in VASP, with no result: 4,113 s on 16 vCPUs (AMD EPYC)."]}